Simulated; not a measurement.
{"formula": "Ag4SiO4", "space_group": "P4_2/n", "property": "Raman spectrum", "method": {"name": "harmonic modes at Γ, from force constants, Born charges and Raman tensors by perturbation theory in r²SCAN, with Placzek's formula for a powder's areas at 532 nm and 300 K, off resonance", "program": "The DFT code, with our own scripts for the modes, their symmetries and their areas", "known_error": "In our tests on 40 insulators, half of 110 measured Raman lines were met within 1.4%, and nine in ten within 7%; the line of largest area was the one that is measured strongest in 8 of 10 crystals (whose spectra we took from memory), and no efficiency was set against a measured one."}, "notes": ["Strongest means of largest area. Widths aren't calculated, and a narrow line may stand taller.", "Only a few kinds of bond are examined in naming a mode's motion, so it may also stretch others.", "The remaining notes are on the crystal's structure and ground state.", "r²SCAN puts Cu's and Ag's filled d levels too high, so such a compound's gap is typically 0.8 to 1.5 eV too narrow, and can close."], "caution": "Some of these results are doubtful; see the notes after them.", "values": {"lines_allowed_by_symmetry": 20, "strongest_line_cm-1": 279, "strongest_line_percent_of_area": 45, "strongest_line_efficiency_1e-9_per_cm_per_sr": 1500, "total_efficiency_1e-9_per_cm_per_sr": 3300, "lines": [{"frequency_cm-1": 63, "symmetry": "Eg", "area_percent_of_strongest": 8, "kinetic_energy_and_motion": "Ag 93%"}, {"frequency_cm-1": 68, "symmetry": "Bg", "area_percent_of_strongest": 4, "kinetic_energy_and_motion": "Ag 100%"}, {"frequency_cm-1": 70, "symmetry": "Ag", "area_percent_of_strongest": 8, "kinetic_energy_and_motion": "Ag 100%"}, {"frequency_cm-1": 71, "symmetry": "Eg", "area_percent_of_strongest": 4, "kinetic_energy_and_motion": "Ag 98%"}, {"frequency_cm-1": 79, "symmetry": "Bg", "area_percent_of_strongest": "<1", "kinetic_energy_and_motion": "Ag 100%"}, {"frequency_cm-1": 87, "symmetry": "Ag", "area_percent_of_strongest": 26, "kinetic_energy_and_motion": "Ag 100%"}, {"frequency_cm-1": 88, "symmetry": "Eg", "area_percent_of_strongest": 5, "kinetic_energy_and_motion": "Ag 80%, O 18%"}, {"frequency_cm-1": 99, "symmetry": "Ag", "area_percent_of_strongest": 32, "kinetic_energy_and_motion": "Ag 83%, O 17%"}, {"frequency_cm-1": 147, "symmetry": "Bg", "area_percent_of_strongest": 1, "kinetic_energy_and_motion": "Ag 52%, O 26%, Si 22%"}, {"frequency_cm-1": 175, "symmetry": "Bg", "area_percent_of_strongest": 1, "kinetic_energy_and_motion": "O 48%, Ag 40%"}, {"frequency_cm-1": 250, "symmetry": "Eg", "area_percent_of_strongest": 7, "kinetic_energy_and_motion": "O 61%, Si 29%; shifts SiO₄ groups"}, {"frequency_cm-1": 279, "symmetry": "Ag", "area_percent_of_strongest": 100, "kinetic_energy_and_motion": "O 92%; turns SiO₄ groups"}, {"frequency_cm-1": 340, "symmetry": "Eg", "area_percent_of_strongest": 7, "kinetic_energy_and_motion": "O 79%; turns SiO₄ groups"}, {"frequency_cm-1": 459, "symmetry": "Bg", "area_percent_of_strongest": 3, "kinetic_energy_and_motion": "O 86%; bends SiO₄ groups"}, {"frequency_cm-1": 484, "symmetry": "Ag", "area_percent_of_strongest": 5, "kinetic_energy_and_motion": "O 91%; bends SiO₄ groups"}, {"frequency_cm-1": 504, "symmetry": "Bg", "area_percent_of_strongest": 2, "kinetic_energy_and_motion": "O 78%, Si 19%; bends SiO₄ groups"}, {"frequency_cm-1": 517, "symmetry": "Eg", "area_percent_of_strongest": 1, "kinetic_energy_and_motion": "O 76%, Si 18%; bends SiO₄ groups"}, {"frequency_cm-1": 829, "symmetry": "Ag", "area_percent_of_strongest": 3, "kinetic_energy_and_motion": "O 100%; stretches Si–O symmetrically"}, {"frequency_cm-1": 868, "symmetry": "Bg", "area_percent_of_strongest": 1, "kinetic_energy_and_motion": "O 61%, Si 38%; stretches Si–O antisymmetrically"}, {"frequency_cm-1": 884, "symmetry": "Eg", "area_percent_of_strongest": 6, "kinetic_energy_and_motion": "O 58%, Si 42%; stretches Si–O antisymmetrically"}], "optical_modes_by_where_symmetry_allows_them": {"Raman": "6Ag + 7Bg + 7Eg", "infrared": "6Au + 6Eu", "neither Raman nor infrared": "6Bu"}, "mean_electronic_permittivity": 5.32}, "structure": {"origin_choice": 2, "cell": {"a": 7.415, "c": 4.758}, "sites": [["Ag", "8g", 0.0733, 0.6389, 0.208], ["Si", "2a", 0.25, 0.25, 0.25], ["O", "8g", 0.0794, 0.1871, 0.0549]], "relaxed_in": "r²SCAN", "starting_structure": "a measured one from the Crystallography Open Database"}, "ground_state": {"method": "r²SCAN", "program": "dft", "energy_above_hull_meV_per_atom": 0, "magnetic_order": "none"}, "notes_on_the_results": {"notes": ["In the vibration at 279 cm⁻¹, with the largest move of an atom taken as 0.1 Å, the first-order changes of length include +0.02 to +0.06 Å for Ag–O (2.12 to 2.15 Å long, and changing most at 2.12).", "With a least direct gap of only 1.47 eV in r²SCAN, the Raman strengths are rough, and in our test a gap of 1.2 eV gave ZnO the wrong strongest line. They grow fast as a gap narrows, so any error in the gap shows in them, and a laser of 2.33 eV that is near the real gap, or above it, gives other strengths, by resonance.", "A separate calculation of its harmonic spectrum, by frozen waves, found no imaginary mode at its own wavevectors."]}, "run_times": {"this_property": ["r²SCAN DFPT Γ-point phonons, permittivity and Born charges with their ground state (18 atoms, 90 k-points, further k-points of its own for the field's response): 4.6 min on 4 vCPUs (Intel Xeon 6975P-C).", "r²SCAN DFPT Raman tensors and χ⁽²⁾ with their ground state (18 atoms, 45 k-points, 96-point k-mesh for the density and further k-points of its own for the field's response): 3.1 min on 16 vCPUs (AMD EPYC).", "Together these used 68 vCPU-minutes."]}}